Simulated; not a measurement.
{"formula": "Ca5MnP4", "space_group": "Cm", "property": "lattice thermal conductivity", "of": {"temperature_K": 300}, "method": {"name": "the phonons' Boltzmann equation with three-phonon, four-phonon and isotope scattering but none by spins, and wave-like tunnelling between branches, on forces from r²SCAN", "program": "The DFT code, phono3py 4.13 and FourPhonon 1.3, with our own scripts for the force constants", "known_error": "In our test of r²SCAN near 300 K on 7 crystals with such strongly damped phonons, it was typically a factor of 1.4 from the measured value, and mostly too low. None of those was a metal or a magnet, or held hydrogen."}, "notes": ["The crystal is taken as perfectly ordered, and any mixing of its elements on one kind of site, as in a solid solution, would usually lower the conductivity, and greatly if their masses differ widely.", "The conductivity is a mean over directions, for the perfect lattice as it is at 0 K, whether or not that survives to this temperature.", "The force constants were fitted to the forces in 70 randomly displaced supercells, with Born charges found by perturbation theory with PBEsol+U, on the crystal as relaxed in that, with a U of 3.9 eV on Mn.", "The strongest bonds set the cubic forces' share, which says little of a loosely held atom.", "The carriers' medians are weighted by the heat that each mode carries, and that of the free path needn't be the product of the other two. These medians follow whichever modes still carry the heat, so more scattering can raise them.", "Branches are counted from the lowest at each wavevector.", "The phonons' mesh has 810 wavevectors, and a listed mode's share of the heat is that of all its equivalent wavevectors together. The modes nearest Γ also stand for the longer waves that the mesh misses, so their shares, and those of the lowest frequencies, depend on the mesh.", "Tunnelling between branches is in the conductivity, and is left out of the shares of the heat and of the medians.", "An element's sites are numbered in the order in which the structure lists them.", "The heat capacity and the diffusivity too are the vibrations' alone.", "Wavevectors q are in the reciprocal axes of the conventional cell.", "The remaining notes are on the crystal's structure and ground state.", "r²SCAN can choose the wrong magnetic order, or give one to a crystal that really has none."], "caution": "Some of these results are doubtful; see the notes after them.", "structure": {"cell": {"a": 16.118, "b": 4.218, "c": 7.251, "beta": 92.06}, "sites": [["Ca", "2a", 0, 0, 0], ["Ca", "2a", 0.0786, 0, 0.4904], ["Ca", "2a", 0.2328, 0, 0.8477], ["Ca", "2a", 0.4344, 0, 0.6475], ["Ca", "2a", 0.8263, 0, 0.3218], ["Mn", "2a", 0.6303, 0, 0.1444], ["P", "2a", 0.2041, 0, 0.2357], ["P", "2a", 0.4816, 0, 0.2786], ["P", "2a", 0.5981, 0, 0.8017], ["P", "2a", 0.8468, 0, 0.7522]], "relaxed_in": "r²SCAN", "starting_structure": "a calculated one from the Open Quantum Materials Database"}, "values": {"conductivity_W_per_m_K": 1.4, "conductivity_by_axis_W_per_m_K": {"a": 1.2, "b": 1.7, "c": 1.3}, "isotopically_pure_conductivity_W_per_m_K": 1.4, "conductivity_in_100_nm_grains_W_per_m_K": 1.1, "conductivity_by_axis_within_one_100_nm_grain_W_per_m_K": {"a": 1.0, "b": 1.5, "c": 0.98}, "frequency_below_which_heat_is_carried_in_100_nm_grains_cm-1": {"50%": 56, "90%": 204}, "percent_of_heat_by_the_lowest_three_branches_in_100_nm_grains": 65, "lattice_thermal_diffusivity_mm2_per_s": 0.92, "isochoric_heat_capacity_MJ_per_m3_K": 1.55, "heat_carriers": {"median_free_path_nm": 21, "median_speed_km_per_s": 3.1, "median_lifetime_ps": 5.6, "percent_of_heat_capacity_that_carries_half_the_heat": 0.46}, "frequency_below_which_heat_is_carried_cm-1": {"50%": 45, "90%": 183}, "percent_of_heat_by_frequency_cm-1": {"0 to 25": 23, "25 to 50": 34, "50 to 75": 13, "75 to 100": 6, "100 to 125": 6, "125 to 150": 3, "150 to 175": 4, "175 to 200": 3, "200 to 225": 3, "225 to 250": 2, "over 250": 3}, "percent_of_heat_by_branch": {"1": 23, "2": 32, "3": 19, "4": 2, "5": 2, "6": 3, "7 to 30": 18}, "modes_that_carry_the_most_heat": [{"branch": 1, "at": "q = (0, 0, 1/9)", "equivalent_wavevectors": 2, "frequency_cm-1": 17, "speed_km_per_s": 3.6, "lifetime_ps": 53, "percent_of_heat": 3.9}, {"branch": 1, "at": "q = (1/3, 0, 0)", "equivalent_wavevectors": 2, "frequency_cm-1": 23, "speed_km_per_s": 3.5, "lifetime_ps": 32, "percent_of_heat": 3.5}, {"branch": 3, "at": "q = (0, 1/15, 0)", "equivalent_wavevectors": 2, "frequency_cm-1": 33, "speed_km_per_s": 6.1, "lifetime_ps": 14, "percent_of_heat": 3.2}, {"branch": 2, "at": "q = (0, 0, 1/9)", "equivalent_wavevectors": 2, "frequency_cm-1": 19, "speed_km_per_s": 3.7, "lifetime_ps": 37, "percent_of_heat": 2.8}, {"branch": 2, "at": "q = (0, 1/15, 0)", "equivalent_wavevectors": 2, "frequency_cm-1": 19, "speed_km_per_s": 3.7, "lifetime_ps": 34, "percent_of_heat": 2.7}, {"branch": 3, "at": "q = (0, 1/15, 1/9)", "equivalent_wavevectors": 4, "frequency_cm-1": 44, "speed_km_per_s": 5.8, "lifetime_ps": 6.9, "percent_of_heat": 2.5}, {"branch": 3, "at": "q = (0, 0, 1/9)", "equivalent_wavevectors": 2, "frequency_cm-1": 24, "speed_km_per_s": 4.6, "lifetime_ps": 18, "percent_of_heat": 2.1}, {"branch": 2, "at": "q = (1/3, 1/15, 1/9)", "equivalent_wavevectors": 4, "frequency_cm-1": 34, "speed_km_per_s": 3.2, "lifetime_ps": 19, "percent_of_heat": 2.1}], "heat_capacity_weighted_anharmonic_linewidth_percent_of_frequency": 4.5, "cubic_forces_at_classical_thermal_displacements_percent_of_harmonic": 18, "four_phonon_percent_of_heat_carrying_phonons_scattering": 8, "tunnelling_percent_of_conductivity": 21}, "ground_state": {"method": "r²SCAN", "program": "dft", "energy_above_hull_meV_per_atom": 52, "magnetic_order": "antiferromagnetic"}, "notes_on_the_results": {"notes": ["The forces are those of the antiferromagnetic state that was calculated, at 0 K. Its spins then have less symmetry than the crystal, so the fit averages the force constants over their domains, and misses the harmonic forces by 0.3%. Heat that the spins carry is left out, and so is their scattering of phonons. That scattering would lower the lattice's part, above all where the spins are disordered. In our test at 300 K, MnF₂, MnO and MnTe, and NiO and Fe₂O₃ with a U, came out at 0.7 to 1.4 times their measured conductivities, but Cr₂O₃ at 3.4 times.", "The conductivity would be 8% higher without four-phonon scattering, and unchanged in the relaxation-time approximation.", "Our own correction for the longest sound waves, which phono3py's mesh samples poorly, gives 13% of the conductivity.", "The grains' walls are taken to scatter every phonon. The conductivity in grains includes 0.30 W/(m K) of tunnelling, which was calculated again with the walls' scattering added to the modes' widths. The values by axis within one grain include tunnelling.", "Tunnelling isn't calculated again for the mean values without four-phonon scattering and with one isotope of each element, but is held at 0.29 W/(m K).", "By the fitted force constants, the lowest optical mode at Γ is 78 cm⁻¹, with 81% of its kinetic energy on Ca (66% on Ca5) and 17% on P (15% on P4); and the lowest mode of the waves that double the cell, at q = (1, 0, 1/2), is 43 cm⁻¹, with 72% of its kinetic energy on Ca (34% on Ca5 and 12% on Ca3) and 21% on P. A mode can be low because its atoms are heavy, so these shares needn't show which atom is held most loosely.", "At 300 K its phonons are strongly damped. Heat then also shifts their frequencies, which is left out, and can change the value by a third or more.", "A separate calculation of its harmonic spectrum, by frozen waves, found no imaginary mode at its own wavevectors.", "The remaining notes are on the crystal's structure and ground state.", "Without a U, the gap in r²SCAN of a compound with moments on an open d shell can be several times too narrow."]}, "run_times": {"this_property": ["Drawing of randomly displaced supercells: 2 s on 4 vCPUs (AMD EPYC).", "r²SCAN single point, 74 runs (spin-polarised): from 14 s (60 atoms, 4 k-points) to 3.5 min (100 atoms, 12 k-points) on 16 vCPUs, summing to 76 min.", "PBEsol+U single point (20 atoms, 24 k-points, spin-polarised): 29 s on 4 vCPUs (Intel Xeon).", "PBEsol+U single point (20 atoms, 90 k-points, spin-polarised): 26 s on 16 vCPUs (Intel Xeon).", "PBEsol+U relaxation (20 atoms, 24 k-points, spin-polarised, 6 steps): 15 s on 16 vCPUs (Intel Xeon).", "PBEsol+U single point with band energies, 3 runs (20 atoms, 90 k-points, spin-polarised): from 44 s (bands at 30 k-points) to 2.4 min (bands at 107 k-points) on 16 vCPUs (Intel Xeon), summing to 4.2 min.", "PBEsol+U DFPT permittivity and Born charges with their ground state (20 atoms, 54 k-points, further k-points of its own for the field's response, spin-polarised): 3.9 min on 16 vCPUs (Intel Xeon).", "phono3py and FourPhonon, phonon Boltzmann transport with three-phonon scattering and randomly sampled four-phonon processes, after a fit of force constants to given forces (10 atoms, 810 three-phonon q-points): 3.9 min on 16 vCPUs (Intel Xeon).", "Together these used 24 vCPU-hours."]}}